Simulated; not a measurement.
{"formula": "Ba6O3NF2", "space_group": "C2/m", "property": "optical response and colour of a metal", "method": {"name": "r²SCAN", "program": "dft", "known_error": "In our tests on 21 metals, its reflectance near 633 nm missed the measured one by 4 percentage points in the median, but by 19 to 28 in copper, TiN and AuAl₂, and in an earlier test by 38 in VN."}, "notes": ["The spectrum is that of independent particles, without local fields or spin–orbit coupling. The free electrons' damping isn't calculated, but taken as 0.1 eV. The transitions between bands are smeared by 0.1 eV, and their lifetimes, which would smooth peaks and dips, are left out.", "A reflectance is a flat surface's at normal incidence, and the colour is that of its mirror reflection in daylight. They and ε are means over polarisations. The film is free-standing and has that mean ε, and the sunlight is AM1.5G. The sphere is far smaller than the wavelength, and a value for a range is a mean over photon energy.", "The lowest plasmon is taken as the first energy at which ε₁ rises through zero with an ε₂ under 2, or under 5 if that zero is sharp. The strongest peak of energy loss can lie far higher."], "structure": {"cell": {"a": 6.829, "b": 11.854, "c": 6.844, "beta": 109.73}, "sites": [["Ba", "4i", 0.2621, 0, 0.7533], ["Ba", "8j", 0.2461, 0.3401, 0.7629], ["O", "2a", 0, 0, 0], ["O", "4g", 0, 0.3408, 0], ["N", "2d", 0, 0.5, 0.5], ["F", "4h", 0, 0.1692, 0.5]], "relaxed_in": "r²SCAN", "starting_structure": "a calculated one from the Alexandria database"}, "values": {"unscreened_plasma_energy_of_free_electrons_eV": 2.74, "least_unscreened_plasma_energy_over_polarisations_eV": 2.66, "polarisation_of_plasmon_and_onset": "none, as they are those of the mean ε", "lowest_plasmon_eV": 1.39, "interband_onset_eV": null, "width_of_clear_window_above_plasmon_eV": 0.74, "reflectance_percent": {"450 nm": 10, "550 nm": 8, "633 nm": 7, "650 nm": 6}, "permittivity_at_633_nm": {"ε1": 2.8, "ε2": 0.82}, "interband_ε2": {"0.5 eV": 1.6, "0.75 eV": 0.49, "1 eV": 0.23, "1.25 eV": 0.16, "1.5 eV": 0.21, "2 eV": 0.84, "3 eV": 1.1, "5 eV": 1.8}, "colour_CIELAB": {"L*": 34, "a*": -1, "b*": -5, "C*": 5}, "sunlight_absorbed_by_an_opaque_piece_percent": 71, "daylight_through_a_10_nm_film_percent": 88, "width_of_hyperbolic_range_eV": 0.0, "absorption_of_a_small_sphere_in_water_um2_per_um3": {"400 to 700 nm": 5.9, "700 to 1350 nm": 24}, "mean_interband_ε2_from_800_to_2500_nm": 0.4}, "ground_state": {"method": "r²SCAN", "program": "dft", "energy_above_hull_meV_per_atom": 51, "magnetic_order": "none"}, "notes_on_the_results": {"notes": ["The free electrons' plasma energy is 2.74 eV (2.9 at 39° from a, 2.7 along b and 2.7 at 19° from c). With the transitions between bands, the lowest plasmon lies at 1.39 eV, where the mean ε₁ rises through zero and ε₂, with the free electrons' part, is 0.48.", "Up to 8 eV, the mean ε₂ of the transitions between bands has local peaks of 1.4 at 3.3 eV, 4.6 at 6.5 eV and 4.6 at 7.4 eV. It is already over 1 at 0.3 eV, the lowest energy that is looked at, so no onset is given. But it falls under 1 higher up. Counting only energies below 5 eV, it stays there longest from 0.59 eV, and that stretch ends at 2.12 eV. It stays under 1 from the plasmon up to 2.12 eV, which is a clear window of 0.74 eV.", "Between 0.5 and 5 eV, a small sphere of it in water absorbs with its most prominent peak at 1.06 eV, where its cross-section for each volume is 126 μm² per μm³ and ε is −3.6 + 0.80i for the polarisation that absorbs most. The sphere's plasmon needs ε₁ near −3.5 and a small ε₂.", "From 1.36 eV to 1.41 eV, ε₁ is negative for one polarisation and positive for another. But to count as hyperbolic it has to be larger in size than ε₂ in both, and no such range is 0.05 eV wide. Within that stretch it comes nearest at 1.39 eV, where ε is −0.15 + 0.44i along b and 0.21 + 0.56i perpendicular to the ab plane.", "The remaining notes are on the crystal's structure and ground state.", "The ground state's Fermi level lies about 0.7 eV above a gap of about 1.1 eV, with 1 electron between them for every 12 atoms."]}, "run_times": {"this_property": ["r²SCAN single point with independent-particle optics (12 atoms, 294 k-points, 104 empty bands): 2.8 h on 16 vCPUs (Intel Xeon)."]}}